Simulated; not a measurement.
{"formula": "TlAg2InTe4", "space_group": "I-4", "property": "electric field gradients and quadrupole couplings", "method": {"name": "r²SCAN+rVV10", "program": "dft", "known_error": "In our tests on 74 crystals, 83 quadrupole couplings of various elements lay typically 10% from the measured ones, and within 25% four times in five, though small ones can be far off."}, "notes": ["The gradients are for atoms at rest. Vzz is the tensor's principal value of largest size. A coupling is the size of eQVzz/h, for the isotope's tabulated quadrupole moment Q (Stone, IAEA, INDC(NDS)-0833, 2021). A site's number counts its element's sites in the structure's order.", "Spin–orbit coupling is left out, which can move the gradients at and beside Tl, In and Te. In our tests it moved some heavy elements' by next to nothing, and Bi's in Bi₂Se₃ by over half.", "We haven't compared a gradient at Tl with measurement, so the known error doesn't cover it.", "The remaining notes are on the crystal's structure and ground state.", "r²SCAN+rVV10 puts Cu's and Ag's filled d levels too high, so such a compound's gap is typically 0.6 to 1.1 eV too narrow, and can close."], "values": {"sites": {"Tl": {"Vzz_1e21_V_per_m2": -0.87, "asymmetry": 0.0}, "Ag1": {"Vzz_1e21_V_per_m2": 0.135, "asymmetry": 0.0}, "Ag2": {"Vzz_1e21_V_per_m2": 1.12, "asymmetry": 0.0}, "In": {"Vzz_1e21_V_per_m2": 0.29, "asymmetry": 0.0, "Vzz_axis": "along c", "isotope": "115In", "quadrupole_coupling_size_MHz": 5.38, "highest_NQR_line_MHz": 0.897}, "Te": {"Vzz_1e21_V_per_m2": -27.2, "asymmetry": 0.72}}}, "structure": {"cell": {"a": 6.491, "c": 12.912}, "sites": [["Tl", "2a", 0, 0, 0], ["Ag", "2b", 0, 0, 0.5], ["Ag", "2c", 0, 0.5, 0.25], ["In", "2d", 0, 0.5, 0.75], ["Te", "8g", 0.2402, 0.245, 0.3727]], "relaxed_in": "r²SCAN+rVV10", "starting_structure": "a calculated one from the Open Quantum Materials Database"}, "ground_state": {"method": "r²SCAN+rVV10", "program": "dft", "energy_above_hull_meV_per_atom": 48, "magnetic_order": "none"}, "notes_on_the_results": {"notes": ["By Löwdin's projections, In's p orbital along the axis of Vzz holds 0.57 electrons, and the two across it 0.58 each on average. These counts move charge from anions to cations, so they compare only between sites with like neighbours, and to about 0.03 electron. In our tests an imbalance of under 0.2 electron followed the gradient poorly."]}, "run_times": {"this_property": ["r²SCAN+rVV10 single point with electric field gradients, 2 runs (8 atoms): 54 s (1,600 k-points) and 54 s (800 k-points) on 16 vCPUs (Intel Xeon).", "r²SCAN+rVV10 single point (8 atoms, 432 k-points): 36 s on 16 vCPUs (Intel Xeon).", "Together these used 38 vCPU-minutes."]}}